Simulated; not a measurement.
{"formula": "TaRhIr", "space_group": "P6_3/mmc", "property": "relaxed structure and formation energy", "method": {"name": "r²SCAN", "program": "dft", "known_error": "On alloys and other crystals with few anions or none in our tests, it missed measured formation enthalpies by 0.05 eV per atom and volumes by 1.5% on average. Its competing phases and elements may have used any of our builds. Put on one zero, their energies agreed within 0.13 meV per atom in nine of ten, but about one magnetic run in fifty ended in another state."}, "notes": ["A learned potential took the relaxation's first steps, and DFT finished it. No distortion of lower symmetry was looked for, except any that an order of spins or orbitals brings, so the crystal may be unstable against one.", "The values with spin–orbit coupling rest on a further run, with no atom moved. All the others leave it out.", "The hull is built from a list of measured and predicted phases of these elements, in the same method. Most of those were relaxed by a learned potential and then loosely by DFT, which in a few left the potential's cell as it was.", "In our tests the cohesive energies of 22 transition metals missed by 0.4 eV per atom on average, and a compound carries its elements' errors in proportion.", "The states at the Fermi level are averaged over about 0.1 eV.", "The formation energy is relative to bcc Ta, fcc Rh and fcc Ir.", "Our list of phases has no other structure of this formula, so none was compared."], "values": {"formation_energy_eV_per_atom": -0.596, "energy_above_hull_meV_per_atom": 82, "cohesive_energy_eV_per_atom": 7.44, "band_gap_eV": 0.0, "states_at_fermi_level_per_eV_per_atom": 0.65, "unenhanced_sommerfeld_coefficient_mJ_per_K2_per_mol_of_atoms": 1.53, "density_g_per_cm3": 17.36, "volume_Å3_per_atom": 15.18, "magnetic_order": "none", "formation_energy_with_spin_orbit_eV_per_atom": -0.601, "band_gap_with_spin_orbit_eV": 0.0, "states_at_fermi_level_with_spin_orbit_per_eV_per_atom": 0.62, "dimensions_of_bonding": 3, "is_polar": false, "nearest_neighbours_Å": {"Ta–Rh": 2.54, "Ir–Ir": 2.73}, "neighbours": {"Ta": "5 Rh (3 at 2.54 and 2 at 2.73 Å) and 6 Ir at 2.88 Å", "Rh": "5 Ta (3 at 2.54 and 2 at 2.73 Å) and 6 Ir at 2.88 Å", "Ir": "2 Ir at 2.73 Å, 6 Ta at 2.88 Å and 6 Rh at 2.88 Å"}, "shortest_distances_of_other_pairs_Å": {"Ta–Ta": 3.72, "Rh–Rh": 3.72}, "lowest_mixture_of_other_formulas": [{"formula": "TaIr2", "space_group": "I4_1/amd", "share_of_atoms": 0.5, "formation_energy_eV_per_atom": -0.723, "structure_is_from": "our own calculations"}, {"formula": "TaRh2", "space_group": "I4_1/amd", "share_of_atoms": 0.5, "formation_energy_eV_per_atom": -0.633, "structure_is_from": "our own calculations"}], "energy_above_that_mixture_meV_per_atom": 82}, "structure": {"cell": {"a": 4.391, "c": 5.454}, "sites": [["Ta", "2c", "1/3", "2/3", 0.25], ["Rh", "2d", "1/3", "2/3", 0.75], ["Ir", "2a", 0, 0, 0]], "relaxed_in": "r²SCAN", "before_relaxation": {"source": "a calculated one from the Alexandria database", "space_group": "P6_3/mmc", "cell": {"a": 4.427, "c": 5.493}, "sites": [["Ta", "2c", "1/3", "2/3", 0.25], ["Rh", "2d", "1/3", "2/3", 0.75], ["Ir", "2a", 0, 0, 0]]}}, "notes_on_the_results": {"notes": ["No lower state came from starting with parallel or opposed spins."]}, "run_times": {"relaxation_and_ground_state": ["The learned potential PET-MAD, first guess at the structure, which DFT may not use (6 atoms): 9 s on 4 vCPUs (AMD EPYC).", "r²SCAN single point, 11 runs: from 4 s (6 atoms, 8×8×8 k-mesh, light settings) to 29 s (12 atoms, 256 k-points, spin-polarised, light settings) on 4 vCPUs, summing to 2.0 min.", "r²SCAN single point (12 atoms, 256 k-points, spin-polarised, light settings): 26 s on 16 vCPUs (Intel Xeon).", "r²SCAN relaxation (6 atoms, 567 k-points, 5 steps): 15 s on 4 vCPUs (Intel Xeon).", "r²SCAN single point with band energies (6 atoms, 567 k-points, bands at 201 k-points): 8 s on 4 vCPUs (AMD EPYC).", "r²SCAN single point with density of states (6 atoms, 294 k-points, 2,352-point k-mesh for the density of states): 15 s on 4 vCPUs (Intel Xeon).", "r²SCAN+SOC single point with density of states (6 atoms, 294 k-points, 2,352-point k-mesh for the density of states): 17 s on 16 vCPUs (Intel Xeon).", "Together these used 22 vCPU-minutes."]}}